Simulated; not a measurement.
{"formula": "AlPo", "space_group": "P6_3/mmc", "property": "relaxed structure and formation energy", "method": {"name": "r²SCAN+rVV10", "program": "our DFT code", "known_error": "On layered crystals in our tests, it missed measured formation enthalpies by 0.08 eV per atom and volumes by 1.9% on average."}, "notes": ["A learned potential took the relaxation's first steps, and DFT finished it. No distortion of lower symmetry was looked for, except any that an order of spins or orbitals brings, so the crystal may be unstable against one.", "The values with spin–orbit coupling rest on a further run, with no atom moved. All the others leave it out. In our tests on six compounds, our DFT code and VASP differed by 0.01 eV per atom on average in the coupling's effect on the formation energy.", "The hull is built from a list of measured and predicted phases of these elements, in the same method. Most of those were relaxed by a learned potential and then loosely by DFT, which in a few left the potential's cell as it was.", "Without spin–orbit coupling, which lowers free atoms of Tl, Pb, Bi and Po, the cohesive energy is too high.", "The density takes Po's mass number as 209.", "Nearly all the compounds of Po from which the hull is built are copies of like elements' compounds, so a missing competing phase is likelier than usual.", "Polonium has no stable isotope, so this crystal is radioactive.", "Its two gaps alone don't show whether spin–orbit coupling has inverted the bands.", "Without spin–orbit coupling, the gap in r²SCAN+rVV10 of a compound of Pb, Bi or Po can be far wider than the real one, as it is in PbTe and Bi₂Te₃.", "With spin–orbit coupling a gap in r²SCAN+rVV10 is usually too narrow, unless the bands are inverted, so it needn't be nearer the real one than the gap without."], "values": {"formation_energy_eV_per_atom": -0.216, "energy_above_hull_meV_per_atom": 12, "cohesive_energy_eV_per_atom": 3.31, "band_gap_eV": 0.91, "gap_is_direct": false, "least_direct_gap_eV": 0.96, "density_g_per_cm3": 5.81, "volume_Å3_per_atom": 33.73, "magnetic_order": "none", "formation_energy_with_spin_orbit_eV_per_atom": -0.112, "band_gap_with_spin_orbit_eV": 0.51, "least_direct_gap_with_spin_orbit_eV": 0.63, "dimensions_of_bonding": 2, "is_polar": false, "nearest_neighbours_Å": {"Al–Al": 2.56, "Al–Po": 2.77}, "neighbours": {"Al": "1 Al at 2.56 Å and 3 Po at 2.77 Å", "Po": "3 Al at 2.77 Å"}, "lowest_mixture_of_other_formulas": [{"formula": "Al2Po3", "space_group": "P2_1/c", "share_of_atoms": 0.833, "formation_energy_eV_per_atom": -0.274, "structure_is_by_analogy": true}, {"formula": "Al", "share_of_atoms": 0.167}], "energy_above_that_mixture_meV_per_atom": 12}, "structure": {"cell": {"a": 4.203, "c": 17.638}, "sites": [["Al", "4f", "1/3", "2/3", 0.1775], ["Po", "4f", "1/3", "2/3", 0.6014]], "relaxed_in": "r²SCAN+rVV10", "before_relaxation": {"source": "a guess, made by putting other elements into another crystal's structure, with its cell estimated from like compounds, by learned potentials and a fit to DFT's volumes", "space_group": "P6_3/mmc", "cell": {"a": 4.241, "c": 17.887}, "sites": [["Al", "4f", "1/3", "2/3", 0.1795], ["Po", "4f", "1/3", "2/3", 0.6072]]}}, "notes_on_the_results": {"notes": ["The strongest bonds, judged by their lengths, form layers, and the shortest contact between those is Po–Po at 4.32 Å.", "The formation energy is relative to fcc Al and simple cubic Po.", "Another structure of this formula, one built by analogy with a form of GaTe, in space group C2/m, lies 7 meV per atom below the crystal. That structure has a formation energy of −0.223 eV per atom and 33.7 Å³ per atom, and is listed with 12 atoms in its primitive cell. On its own mesh of k-points, that structure's gap is 1.4 eV in r²SCAN+rVV10.", "The relaxed crystal is itself among the listed phases, one built by analogy with a form of GaTe.", "No moments survive from a start with parallel spins.", "The band gap is indirect, from Γ to a point near k = (0.44, 0, 0). The least direct gap lies at Γ. Here k is in the reciprocal axes of the conventional cell."]}, "run_times": {"relaxation_and_ground_state": ["The learned potential PET-MAD, first guess at the structure, which DFT may not use (8 atoms): 15 s on 4 vCPUs (AMD EPYC).", "Our DFT code, r²SCAN+rVV10 single point, 2 runs (8 atoms, 72 k-points): 6 s and 51 s (spin-polarised) on 4 vCPUs.", "Our DFT code, r²SCAN+rVV10 relaxation (8 atoms, 98 k-points, 15 steps): 98 s on 4 vCPUs (AMD EPYC).", "Our DFT code, r²SCAN+rVV10 relaxation (8 atoms, 243 k-points, 6 steps): 54 s on 16 vCPUs (Intel Xeon).", "Our DFT code, r²SCAN+rVV10 single point with band energies (8 atoms, 128 k-points, bands at 67 k-points): 9 s on 16 vCPUs (Intel Xeon).", "Our DFT code, r²SCAN+rVV10 single point with band energies (8 atoms, 128 k-points, bands at 13 k-points): 9 s on 4 vCPUs (AMD EPYC).", "Our DFT code, r²SCAN+rVV10+SOC single point with band energies, 2 runs (8 atoms, 72 k-points): 41 s (bands at 10 k-points) and 2.5 min (with a search for the band edges over many further k-points) on 16 vCPUs (Intel Xeon).", "Together these used 79 vCPU-minutes."]}}